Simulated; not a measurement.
{"formula": "C12H22Cl2CoN2O12", "space_group": "P-1", "property": "electric field gradients and quadrupole couplings", "method": {"name": "r²SCAN+U+rVV10 (U = 2.3 eV on Co)", "program": "dft", "known_error": "In our tests on 74 crystals, none a known magnet or with a U, 83 quadrupole couplings lay typically 10% from the measured ones, but small ones can be far off, and in four salts with nearly degenerate d orbitals Fe's Mössbauer splittings were mostly 1.6 to 3 times too large."}, "notes": ["The gradients are for atoms at rest. Vzz is the tensor's principal value of largest size. A coupling is the size of eQVzz/h, for the isotope's tabulated quadrupole moment Q (Stone, IAEA, INDC(NDS)-0833, 2021). A site's number counts its element's sites in the structure's order.", "The gradients are those of the magnetic state, whose order, uneven filling of the orbitals or slight distortion can give a site a gradient or an asymmetry that the structure's symmetry forbids. Where it makes a site's atoms differ, the largest is given. An NQR line leaves out the hyperfine field of that order, which would split it.", "Our tests had no ²H, and no ¹⁴N in a molecule. Where water or a CH₃, NH₃ or NH₄ group turns, a measured coupling is an average, and can be far smaller.", "The remaining notes are on the crystal's structure and ground state.", "In our tests on oxides, the gap in r²SCAN with a U missed measured ones by 0.5 eV on average, and was about as often too wide as too narrow.", "r²SCAN+U+rVV10 can choose the wrong magnetic order, or give one to a crystal that really has none."], "caution": "Some of these results are doubtful; see the notes after them.", "structure": {"cell": {"a": 6.918, "b": 7.158, "c": 11.362, "alpha": 87.33, "beta": 77.13, "gamma": 64.48}, "sites": [["N", "2i", 0.1913, 0.7183, 0.5513], ["H", "2i", 0.0527, 0.2764, 0.5266], ["H", "2i", 0.0661, 0.4376, 0.7463], ["H", "2i", 0.0796, 0.6385, 0.6901], ["H", "2i", 0.1339, 0.6388, 0.877], ["H", "2i", 0.2458, 0.5657, 0.9881], ["H", "2i", 0.2239, 0.3285, 0.13], ["H", "2i", 0.2419, 0.0988, 0.8452], ["H", "2i", 0.2989, 0.1473, 0.967], ["H", "2i", 0.414, 0.9109, 0.2521], ["H", "2i", 0.3915, 0.162, 0.5784], ["H", "2i", 0.4776, 0.2175, 0.0709], ["Co", "1a", 0, 0, 0], ["C", "2i", 0.0445, 0.866, 0.2507], ["C", "2i", 0.0924, 0.7523, 0.4588], ["C", "2i", 0.1656, 0.8232, 0.3498], ["C", "2i", 0.3537, 0.8556, 0.3363], ["C", "2i", 0.3696, 0.7507, 0.5361], ["C", "2i", 0.4603, 0.8173, 0.4305], ["O", "2i", 0.0261, 0.5836, 0.7656], ["O", "2i", 0.1081, 0.9489, 0.16], ["O", "2i", 0.1151, 0.1825, 0.7341], ["O", "2i", 0.1774, 0.6863, 0.9423], ["O", "2i", 0.2859, 0.0401, 0.9215], ["O", "2i", 0.3352, 0.3132, 0.0554], ["Cl", "2i", 0.4931, 0.7054, 0.658]], "relaxed_in": "r²SCAN+U+rVV10 (U = 2.3 eV on Co)", "starting_structure": "a measured one from the Crystallography Open Database"}, "values": {"sites": {"N": {"Vzz_1e21_V_per_m2": -8.44, "asymmetry": 0.08, "isotope": "14N", "quadrupole_coupling_size_MHz": 4.17, "highest_NQR_line_MHz": 3.21}, "H1": {"Vzz_1e21_V_per_m2": 2.82, "asymmetry": 0.05, "isotope": "2H", "quadrupole_coupling_size_MHz": 0.195, "highest_NQR_line_MHz": 0.149}, "H2": {"Vzz_1e21_V_per_m2": 3.41, "asymmetry": 0.11, "isotope": "2H", "quadrupole_coupling_size_MHz": 0.236, "highest_NQR_line_MHz": 0.183}, "H3": {"Vzz_1e21_V_per_m2": 3.05, "asymmetry": 0.12, "isotope": "2H", "quadrupole_coupling_size_MHz": 0.211, "highest_NQR_line_MHz": 0.164}, "H4": {"Vzz_1e21_V_per_m2": 3.24, "asymmetry": 0.15, "isotope": "2H", "quadrupole_coupling_size_MHz": 0.224, "highest_NQR_line_MHz": 0.176}, "H5": {"Vzz_1e21_V_per_m2": 3.53, "asymmetry": 0.12, "isotope": "2H", "quadrupole_coupling_size_MHz": 0.244, "highest_NQR_line_MHz": 0.191}, "H6": {"Vzz_1e21_V_per_m2": 3.25, "asymmetry": 0.12, "isotope": "2H", "quadrupole_coupling_size_MHz": 0.225, "highest_NQR_line_MHz": 0.175}, "H7": {"Vzz_1e21_V_per_m2": 2.77, "asymmetry": 0.11, "isotope": "2H", "quadrupole_coupling_size_MHz": 0.191, "highest_NQR_line_MHz": 0.149}, "H8": {"Vzz_1e21_V_per_m2": 3.01, "asymmetry": 0.09, "isotope": "2H", "quadrupole_coupling_size_MHz": 0.208, "highest_NQR_line_MHz": 0.161}, "H9": {"Vzz_1e21_V_per_m2": 2.81, "asymmetry": 0.02, "isotope": "2H", "quadrupole_coupling_size_MHz": 0.194, "highest_NQR_line_MHz": 0.146}, "H10": {"Vzz_1e21_V_per_m2": 2.82, "asymmetry": 0.05, "isotope": "2H", "quadrupole_coupling_size_MHz": 0.195, "highest_NQR_line_MHz": 0.149}, "H11": {"Vzz_1e21_V_per_m2": 3.61, "asymmetry": 0.11, "isotope": "2H", "quadrupole_coupling_size_MHz": 0.249, "highest_NQR_line_MHz": 0.194}, "Co": {"Vzz_1e21_V_per_m2": -11.5, "asymmetry": 0.68, "isotope": "59Co", "quadrupole_coupling_size_MHz": 116, "highest_NQR_line_MHz": 23.8}, "C1": {"Vzz_1e21_V_per_m2": 3.54, "asymmetry": 0.29}, "C2": {"Vzz_1e21_V_per_m2": 3.11, "asymmetry": 0.75}, "C3": {"Vzz_1e21_V_per_m2": 2.45, "asymmetry": 0.29}, "C4": {"Vzz_1e21_V_per_m2": 4.21, "asymmetry": 0.05}, "C5": {"Vzz_1e21_V_per_m2": -2.88, "asymmetry": 0.3}, "C6": {"Vzz_1e21_V_per_m2": 2.72, "asymmetry": 0.38}, "O1": {"Vzz_1e21_V_per_m2": -12.0, "asymmetry": 0.84, "isotope": "17O", "quadrupole_coupling_size_MHz": 7.43, "highest_NQR_line_MHz": 2.02}, "O2": {"Vzz_1e21_V_per_m2": -12.2, "asymmetry": 0.6, "isotope": "17O", "quadrupole_coupling_size_MHz": 7.56, "highest_NQR_line_MHz": 2.14}, "O3": {"Vzz_1e21_V_per_m2": -12.1, "asymmetry": 0.7, "isotope": "17O", "quadrupole_coupling_size_MHz": 7.51, "highest_NQR_line_MHz": 2.09}, "O4": {"Vzz_1e21_V_per_m2": -14.1, "asymmetry": 0.66, "isotope": "17O", "quadrupole_coupling_size_MHz": 8.7, "highest_NQR_line_MHz": 2.44}, "O5": {"Vzz_1e21_V_per_m2": -10.3, "asymmetry": 0.94, "isotope": "17O", "quadrupole_coupling_size_MHz": 6.39, "highest_NQR_line_MHz": 1.71}, "O6": {"Vzz_1e21_V_per_m2": -12.2, "asymmetry": 0.88, "isotope": "17O", "quadrupole_coupling_size_MHz": 7.58, "highest_NQR_line_MHz": 2.05}, "Cl": {"Vzz_1e21_V_per_m2": 35.0, "asymmetry": 0.16, "Vzz_axis": "towards a neighbouring C", "isotope": "35Cl", "quadrupole_coupling_size_MHz": 69.1, "highest_NQR_line_MHz": 34.7}}}, "ground_state": {"method": "r²SCAN+U+rVV10", "program": "dft", "energy_above_hull_meV_per_atom": 154, "magnetic_order": "ferromagnetic", "kind_of_order_is_decided_in_this_method": false}, "notes_on_the_results": {"notes": ["By Löwdin's projections, Cl's p orbital along the axis of Vzz holds 1.27 electrons, and the two across it 1.92 each on average. These counts move charge from anions to cations, so they compare only between sites with like neighbours, and to about 0.03 electron. In our tests such counts followed large changes of a gradient, but not always those of about 10%.", "Where the asymmetry is near 1, Vzz's sign and axis say little.", "The remaining notes are on the crystal's structure and ground state.", "Its volume ends 7% smaller than in the measured structure from which it began. The calculation leaves out thermal and zero-point expansion.", "The magnetic order is undecided, since the lowest states are too close to rank with confidence.", "The electrons with a U may settle in several states, and this is the lowest that a search found in this cell."]}, "run_times": {"this_property": ["r²SCAN+U+rVV10 single point with electric field gradients (51 atoms, 96 k-points, spin-polarised): 88 s on 16 vCPUs (AMD EPYC).", "r²SCAN+U+rVV10 single point (51 atoms, 96 k-points, spin-polarised): 2.0 min on 16 vCPUs (AMD EPYC).", "Together these used 56 vCPU-minutes."]}}